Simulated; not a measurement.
{"formula": "CeRhAs", "space_group": "Pnma", "property": "a calculation that gave no result", "of": "relaxed structure and ground state", "method": {"name": "BEEF-vdW", "program": "VASP 6.6.1", "in_general": "The crystal is relaxed with density functional theory in VASP, a plane-wave PAW code, using BEEF-vdW, a nonlocal van der Waals functional that was trained on molecules, solids and surfaces, with spin. DFT starts from a learned potential's guess (PET-MAD or PET-OMat) where that lies near the starting structure, and from the starting structure too where the guess goes far. A few collinear magnetic orders are tried wherever a moment survives, and the relaxation keeps the starting symmetry unless such an order lowers it. All this is at 0 K, for perfectly ordered crystals, without zero-point energy, spin–orbit coupling or a Hubbard U. VASP gives the energies, forces and stresses, and our own optimiser moves the atoms and the cell, with the stress corrected for the finite cutoff."}, "notes": ["Its times may leave out other runs that it had begun."], "structure": {"relaxed_in": null, "starting_structure": "a measured one from the Crystallography Open Database", "before_relaxation": {"space_group": "Pnma", "cell": {"a": 7.535, "b": 4.308, "c": 7.365}, "sites": [["Ce", "4c", 0.0018, 0.25, 0.2278], ["Rh", "4c", 0.2212, 0.25, 0.5758], ["As", "4c", 0.2639, 0.25, 0.9125]]}}, "notes_on_the_results": {"notes": ["The electrons settled in another state when the bands were calculated."]}, "run_times": {"this_calculation": ["VASP, BEEF-vdW single point, 15 runs (12 atoms): from 3.1 min (24 k-points, spin-polarised, light settings) to 77 min (90 k-points, spin-polarised, light settings) on 16 vCPUs, summing to 3.1 h.", "VASP, BEEF-vdW single point, 8 runs (24 atoms, spin-polarised, light settings): from 15 min (48 k-points) to 30 min (63 k-points) on 32 vCPUs, summing to 2.7 h.", "The learned potential PET-OMat, finite-difference Hessian to precondition DFT's relaxation, 3 runs (12 atoms): 7 to 14 s each on 4 vCPUs (AMD EPYC), summing to 33 s.", "VASP, BEEF-vdW relaxation, 3 runs (12 atoms): from 16 min (45 k-points, spin-polarised, 6 steps) to 42 min (90 k-points, spin-polarised, 5 steps) on 16 vCPUs, summing to 77 min.", "VASP, BEEF-vdW single point with band energies (12 atoms, 180 k-points, bands at 122 k-points, spin-polarised): 38 min on 16 vCPUs (Intel Xeon).", "Together these used 166 vCPU-hours."]}}